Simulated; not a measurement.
{"formula": "CdGeAsP", "space_group": "Cc", "property": "dielectric response", "method": {"name": "r²SCAN perturbation theory, at 0 K", "program": "dft", "known_error": "In our tests against measurements, in r²SCAN, electronic permittivities of main-group and closed-shell compounds were typically 4% too high (65 crystals), and static ones under 20 were 4% off (85, mostly measured at room temperature)."}, "notes": ["In our tests on crystals that have gaps under 1.5 eV and no Pb or Bi, the electronic permittivity was up to 40% off.", "The indices and the reflectance, at normal incidence, hold well below the gap and above the vibrations, and the polarisability is by Clausius and Mossotti's relation. A single permittivity is a mean over directions, and the single index and the reflectance follow from the mean electronic permittivity. The principal indices are listed lowest first, and the birefringence is their spread.", "Tensors have x along a and y in the plane of a and b, and a Born tensor is that of the atom at its site's listed position, with a row for each direction of the field.", "The listed frequencies are harmonic, at Γ and transverse, with each degenerate set given once. Stability away from Γ wasn't calculated.", "The static permittivity is for a cell that keeps its shape, so it leaves out any part from a piezoelectric strain."], "caution": "Some of these results are doubtful; see the notes after them.", "values": {"static_permittivity": 14.9, "electronic_permittivity": 12.4, "ionic_permittivity": 2.44, "refractive_index": 3.52, "principal_refractive_indices": [3.498, 3.503, 3.571], "birefringence": 0.073, "reflectance_below_the_gap": 0.311, "electronic_polarisability_Å3_per_formula_unit": 18.0, "static_permittivity_tensor": [[14.8, 0, 0], [0, 14.8, 0], [0, 0, 14.9]], "electronic_permittivity_tensor": [[12.3, 0, 0.1], [0, 12.3, 0], [0.1, 0, 12.7]], "born_charges_e": [{"site": "Cd", "mean": 2.11, "tensor": [[2.27, -0.04, -0.02], [0.01, 2.26, -0.07], [-0.01, -0.07, 1.79]]}, {"site": "Ge", "mean": 2.14, "tensor": [[2.11, -0.3, 0], [0.3, 2.11, 0.07], [0.1, -0.01, 2.2]]}, {"site": "As", "mean": -1.89, "tensor": [[-2.0, 0.02, -0.09], [0.08, -1.98, 0.01], [-0.06, -0.14, -1.69]]}, {"site": "P", "mean": -2.35, "tensor": [[-2.37, -0.1, 0.11], [-0.05, -2.39, 0.17], [-0.03, 0.15, -2.3]]}], "infrared_active_frequencies_cm-1": [55, 55, 79, 80, 106, 107, 162, 163, 192, 196, 209, 224, 235, 255, 265, 286, 288, 326, 347, 352, 367], "permittivity_that_each_adds": [0.01, 0.04, 0.02, 0.03, 0.08, 0.1, 0.16, 0.15, 0.07, 0.27, 0.0, 0.02, 0.01, 0.07, 0.2, 0.33, 0.14, 0.22, 0.25, 0.04, 0.23], "other_optical_frequencies_cm-1": [], "highest_polar_longitudinal_frequency_cm-1": 378}, "structure": {"cell": {"a": 8.302, "b": 8.304, "c": 6.871, "beta": 126.49}, "sites": [["Cd", "4a", 0, 0.1343, 0], ["Ge", "4a", 0.0128, 0.3795, 0.5005], ["As", "4a", 0.1481, 0.1378, 0.7493], ["P", "4a", 0.1182, 0.3931, 0.2513]], "relaxed_in": "r²SCAN", "starting_structure": "a calculated one from the Open Quantum Materials Database"}, "ground_state": {"method": "r²SCAN", "program": "dft", "energy_above_hull_meV_per_atom": 3, "magnetic_order": "none"}, "notes_on_the_results": {"notes": ["The k-mesh may be coarse for the vibrations. It wasn't refined further, since a small error in their forces would change the static permittivity by under 4%.", "The least direct gap is only 0.65 eV in r²SCAN, whose gaps are usually too narrow, so the electronic permittivity and the figures that follow from it may be too large. In our tests r²SCAN's ε∞ was 7% above measurement in GaAs, but 29% in Cu₂O, whose band edge has d states.", "Of the 2.44 that the ions add to the mean permittivity, 0.33 comes from the vibration at 286 cm⁻¹ (kinetic energy 85% P and 12% Cd), 0.27 from that at 196 cm⁻¹ (71% As and 25% Cd) and 0.25 from that at 347 cm⁻¹ (78% P and 20% Ge). The lowest vibration that adds 0.1 or more is at 107 cm⁻¹ (48% Ge, 28% Cd, 13% As and 11% P), and adds 0.10. The polar vibrations' mean frequency, weighted by what each adds and taken over inverse squares, is 203 cm⁻¹. That leaves out those under 80 cm⁻¹, which together add only 0.07.", "The lowest optical vibration's kinetic energy is 69% Cd and 20% As, and the highest one's 77% P and 22% Ge.", "The remaining notes are on the crystal's structure and ground state.", "At its size, the gap in r²SCAN is typically 20 to 40% too narrow, by our tests, and can be under half the real one."]}, "run_times": {"this_property": ["r²SCAN DFPT Γ-point phonons, permittivity and Born charges with their ground state (8 atoms, 200 k-points, further k-points of its own for the field's response): 4.7 min on 16 vCPUs (AMD EPYC)."]}}